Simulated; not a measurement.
{"formula": "MnFeCuGe2", "space_group": "Pmma", "property": "surface energy and work function", "of": {"face": "(1 0 1)", "terminations": ["Ge, with MnCu at 0.27 Å beneath it as cut", "Ge, with Fe at 0.15 Å beneath it as cut"]}, "method": {"name": "r²SCAN on a slab", "program": "dft", "known_error": "In our r²SCAN tests on four faces of Fe and Ni, work functions were 0.25 to 1.0 eV too low, and Fe's mean surface energy matched measurement; other magnets' are untested."}, "notes": ["The slab was started in the crystal's magnetic order, and no other was tried at the face.", "The surface stress is rough: in our test on one face of a metal, it went from 0.8 to 1.9 N/m with the mesh and the thickness.", "The moments are sizes, for each element's outermost atoms, however deep those lie. Each is within a sphere whose radius is about 0.4 of its atom's shortest bond, so a change in that bond at the face changes the value by that alone.", "The cut breaks 8.8 Cu–Ge (2.69 to 2.81 Å), 8.8 Fe–Ge (2.38 to 2.54 Å), 8.8 Mn–Ge (2.49 to 2.54 Å), 5.9 Fe–Cu (2.64 Å), 2.9 Cu–Cu (2.54 Å), 2.9 Mn–Fe (2.59 Å) and 2.9 Mn–Mn (2.54 Å) bonds per nm², for the two new faces together.", "The slab's two sides differ, so its energy and stress are their means, and any pair of numbers is in the order of the terminations.", "The slab is bare and stoichiometric. A learned potential (PET-OMat) chose its cut and starting positions, from which r²SCAN relaxed it, with its middle held. A reconstruction may have been missed, and no other thickness was tried.", "The remaining notes are on the crystal's structure and ground state.", "r²SCAN puts the magnetic metals Cr, Fe and Co too low in energy beside many of their compounds, so one that has been made can seem unstable, most of all where that element is among its competing phases.", "r²SCAN can give a metal moments that are too large, or that the real one lacks, and can choose the wrong order."], "structure": {"cell": {"a": 5.078, "b": 4.032, "c": 6.786}, "sites": [["Mn", "2a", 0, 0, 0], ["Fe", "2e", 0.25, 0, 0.3333], ["Cu", "2d", 0, 0.5, 0.5], ["Ge", "2e", 0.25, 0, 0.6843], ["Ge", "2f", 0.25, 0.5, 0.1303]], "relaxed_in": "r²SCAN", "starting_structure": "a calculated one, made by putting other elements into a structure from the Materials Project or the Crystallography Open Database and relaxing it with the learned potential PET-OMat", "slab": {"atoms": 30, "thickness_A": 12.2, "surface_cell": {"a": 4.03, "b": 8.48, "gamma": 90.0}}}, "values": {"mean_surface_energy_J_per_m2": 1.27, "work_function_eV": [4.58, 4.36], "mean_tensile_surface_stress_averaged_over_directions_N_per_m": 1.4, "outer_atoms_move_out_from_slab_middle_A": [{"Ge": 0.03}, {"Ge": 0.07}], "moment_within_spheres_of_topmost_atoms_μB": [{"Mn": 3.94, "Fe": 2.26}, {"Mn": 3.7, "Fe": 2.93}], "their_moment_within_spheres_in_the_crystal_μB": [{"Mn": 2.78, "Fe": 2.32}, {"Mn": 2.78, "Fe": 2.32}]}, "ground_state": {"method": "r²SCAN", "program": "dft", "energy_above_hull_meV_per_atom": 72, "magnetic_order": "ferromagnetic"}, "run_times": {"this_property": ["The learned potential PET-OMat, first guess at the structure, which DFT may not use (10 atoms): 8 s on 4 vCPUs (AMD EPYC).", "The learned potential PET-OMat, screening and relaxations of candidate slabs, 3 runs (at most 96 atoms): from 43 s (1 face) to 2.5 min (14 faces) on 16 vCPUs, summing to 4.0 min.", "r²SCAN relaxation in a fixed cell, 5 runs (spin-polarised, cell with vacuum): from 79 s (20 atoms, 72 k-points, 5 steps) to 19 min (60 atoms, 27 k-points, 7 steps) on 16 vCPUs (Intel Xeon), summing to 31 min.", "r²SCAN single point, 10 runs (spin-polarised): from 51 s (20 atoms, 728 k-points) to 5.8 min (60 atoms, 56 k-points, cell with vacuum) on 16 vCPUs (Intel Xeon), summing to 24 min.", "Together these used 16 vCPU-hours.", "These runs were for 5 cuts of its faces together."]}}